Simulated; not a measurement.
{"formula": "Gd3Co2Ge4", "space_group": "C2/m", "property": "surface energy and work function", "of": {"face": "(1 0 0)", "terminations": ["Gd, with Ge at 1.02 Å beneath it as cut", "Ge, with Gd at 0.24 Å beneath it as cut"]}, "method": {"name": "r²SCAN on a slab", "program": "dft", "known_error": "In our r²SCAN tests on four faces of Fe and Ni, work functions were 0.25 to 1.0 eV too low, and Fe's mean surface energy matched measurement; other magnets' are untested."}, "notes": ["The slab was started in the crystal's magnetic order, and no other was tried at the face.", "The surface stress is rough: in our test on one face of a metal, it went from 0.8 to 1.9 N/m with the mesh and the thickness.", "The moments are sizes, for each element's outermost atoms, however deep those lie. Each is within a sphere whose radius is about 0.4 of its atom's shortest bond, so a change in that bond at the face changes the value by that alone.", "The cut breaks 23.6 Gd–Ge (3.00 to 3.35 Å), 8.9 Gd–Gd (3.42 to 3.80 Å) and 5.9 Gd–Co (3.25 Å) bonds per nm², for the two new faces together.", "The slab's two sides differ, so its energy and stress are their means, and any pair of numbers is in the order of the terminations.", "The slab is bare and stoichiometric. A learned potential (PET-OMat, with Tb for Gd) chose its cut and starting positions, from which r²SCAN relaxed it, with its middle held. A reconstruction may have been missed, and no other thickness was tried.", "The remaining notes are on the crystal's structure and ground state.", "r²SCAN puts the magnetic metals Cr, Fe and Co too low in energy beside many of their compounds, so one that has been made can seem unstable, most of all where that element is among its competing phases.", "A non-collinear magnetic order, of which none was calculated, may be lower.", "r²SCAN can give a metal moments that are too large, or that the real one lacks, and can choose the wrong order."], "caution": "The crystal's structure or ground state is in some doubt; see the notes after the results.", "values": {"mean_surface_energy_J_per_m2": 1.27, "work_function_eV": [3.09, 3.44], "mean_tensile_surface_stress_averaged_over_directions_N_per_m": 1.2, "outer_atoms_move_out_from_slab_middle_A": [{"Gd": -0.28}, {"Ge": -0.09}], "moment_within_spheres_of_topmost_atoms_μB": [{"Gd": 7.22, "Co": 1.26}, {"Gd": 7.09, "Co": 1.15}], "their_moment_within_spheres_in_the_crystal_μB": [{"Gd": 7.15, "Co": 1.24}, {"Gd": 7.09, "Co": 1.24}]}, "structure": {"cell": {"a": 10.719, "b": 4.186, "c": 8.094, "beta": 107.59}, "sites": [["Gd", "2a", 0, 0, 0], ["Gd", "4i", 0.3759, 0, 0.3085], ["Co", "4i", 0.3104, 0, 0.6337], ["Ge", "4i", 0.1002, 0, 0.4007], ["Ge", "4i", 0.289, 0, 0.9201]], "relaxed_in": "r²SCAN", "starting_structure": "a calculated one from the Materials Project", "slab": {"atoms": 54, "thickness_A": 15.3, "surface_cell": {"a": 8.09, "b": 8.37, "gamma": 89.9}}}, "ground_state": {"method": "r²SCAN", "program": "dft", "energy_above_hull_meV_per_atom": 21, "magnetic_order": "antiferromagnetic"}, "notes_on_the_results": {"notes": ["Another cut of this face gives 1.25 J/m².", "The remaining notes are on the crystal's structure and ground state.", "In its magnetic order, a distortion shifts atoms by up to 0.01 Å, which is averaged out in the structure that is given."]}, "run_times": {"this_property": ["The learned potential PET-OMat, first guess at the structure, which DFT may not use (18 atoms): 8 s on 4 vCPUs (AMD EPYC).", "The learned potential PET-OMat, screening and relaxations of candidate slabs, 3 runs (at most 96 atoms): from 36 s (1 face) to 4.0 min (16 faces) on 16 vCPUs, summing to 5.3 min.", "r²SCAN relaxation in a fixed cell, 4 runs (spin-polarised, cell with vacuum): from 3.9 min (36 atoms, 35 k-points, 5 steps) to 17 min (54 atoms, 25 k-points, 5 steps) on 16 vCPUs (Intel Xeon), summing to 44 min.", "r²SCAN relaxation in a fixed cell (72 atoms, 21 k-points, spin-polarised, cell with vacuum, 6 steps): 12 min on 32 vCPUs (Intel Xeon).", "r²SCAN single point, 8 runs (spin-polarised): from 73 s (18 atoms, 637 k-points) to 22 min (54 atoms, 49 k-points, cell with vacuum) on 16 vCPUs, summing to 68 min.", "r²SCAN single point (72 atoms, 40 k-points, spin-polarised, cell with vacuum): 14 min on 32 vCPUs (Intel Xeon).", "Together these used 45 vCPU-hours.", "These runs were for 5 cuts of its faces together."]}}